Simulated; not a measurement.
{"formula": "Cu2Al2Te3S", "space_group": "C2", "property": "surface energy and band edges", "of": {"face": "(0 0 1)", "terminations": ["Te, with Al at 0.78 Å beneath it as cut", "Cu, with Te at 0.85 Å beneath it as cut"]}, "method": {"name": "r²SCAN+rVV10 on a slab, with HSE06 for the band edges that are marked so", "program": "dft", "known_error": "In our tests on ten faces, ionisation energies were on average 0.4 eV off in HSE06 and 0.8 in r²SCAN, and up to 1.1 and 1.7 too low (MgO), and seven faces' affinities 0.3 and 0.4 eV off on average, and up to 0.9 and 1.2; the surface energy is untested."}, "notes": ["The band edges are the crystal's own, and leave out the face's states in the gap, which either side may hold.", "The cut breaks 5.3 Cu–Te (2.56 to 2.57 Å), 2.7 Al–Te (2.64 Å) and 2.7 Cu–S (2.29 Å) bonds per nm², for the two new faces together.", "The slab's two sides differ, so its energy and stress are their means, and any pair of numbers is in the order of the terminations.", "The slab is bare and stoichiometric. A learned potential (PET-OMat) chose its cut and starting positions, from which r²SCAN+rVV10 relaxed it, with its middle held. A reconstruction may have been missed.", "The values leave out spin–orbit coupling.", "The remaining notes are on the crystal's structure and ground state.", "r²SCAN+rVV10 puts Cu's and Ag's filled d levels too high, so such a compound's gap is typically 0.6 to 1.1 eV too narrow, and can close."], "caution": "Some of these results are doubtful; see the notes after them.", "values": {"mean_surface_energy_J_per_m2": 0.57, "ionisation_energy_eV": [5.17, 4.94], "electron_affinity_eV": [3.75, 3.52], "ionisation_energy_hse06_eV": [5.63, 5.41], "electron_affinity_hse06_eV": [3.57, 3.34], "empty_surface_states_below_conduction_bottom_eV": 0.18, "mean_tensile_surface_stress_averaged_over_directions_N_per_m": 0.2, "outer_atoms_move_out_from_slab_middle_A": [{"Te": 0.11}, {"Cu": -1.28}]}, "structure": {"cell": {"a": 12.879, "b": 5.823, "c": 5.836, "beta": 116.21}, "sites": [["Cu", "4c", 0.1137, 0, 0.8369], ["Al", "4c", 0.1178, 0.4522, 0.387], ["Te", "2a", 0, 0.7277, 0], ["Te", "4c", 0.2496, 0.7212, 0.7611], ["S", "2b", 0, 0.229, 0.5]], "relaxed_in": "r²SCAN+rVV10", "starting_structure": "a calculated one from the Open Quantum Materials Database", "slab": {"atoms": 32, "thickness_A": 20.9, "surface_cell": {"a": 5.82, "b": 7.07, "gamma": 65.7}}}, "ground_state": {"method": "r²SCAN+rVV10", "program": "dft", "energy_above_hull_meV_per_atom": 33, "magnetic_order": "none"}, "notes_on_the_results": {"notes": ["Relaxing moves Cu atoms by up to 1.5 Å, so the values are of a face that has rearranged, and may no longer end as it was cut."]}, "run_times": {"this_property": ["The learned potential PET-OMat, first guess at the structure, which DFT may not use (8 atoms): 11 s on 4 vCPUs (Intel Xeon).", "The learned potential PET-OMat, screening and relaxations of candidate slabs, 3 runs (at most 128 atoms): from 48 s (1 face) to 3.9 min (15 faces) on 16 vCPUs, summing to 5.5 min.", "r²SCAN+rVV10 single point, 15 runs (cell with vacuum): from 18 s (24 atoms, 12 k-points) to 41 s (40 atoms, 9 k-points) on 16 vCPUs (AMD EPYC), summing to 6.7 min.", "r²SCAN+rVV10 single point, 8 runs: from 14 s (8 atoms, 54 k-points) to 42 s (24 atoms, 6 k-points, cell with vacuum) on 4 vCPUs (AMD EPYC), summing to 3.8 min.", "r²SCAN+rVV10 relaxation in a fixed cell, 10 runs (9 k-points, cell with vacuum): from 27 s (24 atoms, 5 steps) to 60 s (40 atoms, 7 steps) on 16 vCPUs (AMD EPYC), summing to 6.2 min.", "r²SCAN+rVV10 single point with band energies, 5 runs (cell with vacuum): from 55 s to 77 s (both of those: 32 atoms, 12 k-points, bands at 29 k-points) on 16 vCPUs (AMD EPYC), summing to 5.5 min.", "r²SCAN+rVV10 single point with band energies, 2 runs (8 atoms, bands at 1 k-point): 8 s (32 k-points) and 14 s (75 k-points) on 4 vCPUs (AMD EPYC).", "HSE06 single point with band energies (8 atoms, 75 k-points, bands at 3 k-points): 43 s on 16 vCPUs (AMD EPYC).", "HSE06 single point, 5 runs (24 atoms, cell with vacuum): from 4.5 min (4 k-points) to 11 min (6 k-points) on 16 vCPUs (AMD EPYC), summing to 34 min.", "Together these used 16 vCPU-hours.", "These runs were for 5 cuts of its faces together."]}}